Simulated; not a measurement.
{"property": "adsorption energy", "adsorbate": "XeF2", "adsorbate_name": "xenon difluoride", "adsorbate_formula": "F2Xe", "surface": "bare Mo(110)", "series": ["Adsorption of fluorinating gases on bare Mo(110), changing the gas", "Adsorption of XeF2 on the close-packed faces of bare metals, changing the metal", "Adsorption of XeF2 on the metals, nitrides and oxides that meet in selective deposition, changing the surface"], "definition": "The energy of the slab with one adsorbate, less those of the relaxed clean slab and the free adsorbate, so that a negative one means binding. It has no zero-point, thermal or spin–orbit term.", "method": "Plane-wave PAW DFT, with a dipole correction and Gaussian smearing of 0.2 eV, extrapolated to none. r²SCAN+rVV10 relaxed the slabs at a cutoff of 570 eV with a Γ-centred 3×3 mesh. rev-vdW-DF2 and vdW-DF2 each relaxed the lowest structure and its references again, with no search of its own (so a looser form may be lower in it) and with the slab scaled to its own lattice, at 510 eV (570 for vdW-DF2). The free adsorbate is in a box, at Γ with 0.01 eV of smearing. The DFT code's cutoffs are the middle of a smooth edge, and its single points have its search for lower electronic states. The slab's runs have no spin.", "slab": "The slab was cut from the bulk crystal, with 4 atomic layers. The lowest 2 are held at the bulk's places. Its cell has 64 Mo, and one adsorbate on one side, which is 0.89 per nm².", "search": "The learned potential PET-MAD with D3 and another learned potential proposed poses from 208 starts and 24 further moves. DFT took a few steps in 6 trials, and went on to relax 5. The search was for the whole molecule, and didn't look for its reactions, whose products may lie much lower. Starts were put in contact, so a barrier may lie between the gas and a structure here.", "known_errors": "Against 21 measured energies of atoms, CH₃, CO and NO on late transition metals, most at a higher coverage than ours, r²SCAN+rVV10 failed our check. It missed them by 0.55 eV on average (23% of their mean), always binding too strongly, and changes between like cases by 0.14 eV (38%). The other methods' errors in the energies were 20% in rev-vdW-DF2, 8% in vdW-DF2 and 8% in RPBE. For CO and NO alone r²SCAN+rVV10's error was 51%, and it put CO on another site on 4 of 5 metals where it is measured on top. None of those adsorbates had F or Xe. Against the RPA on its own structures, on Cu, Ru, Mo and TiN, r²SCAN+rVV10 bound molecules more strongly by 0.42 eV on average (44%, in 38 cases), and atoms and radicals by 0.45 eV (12%, in 17). rev-vdW-DF2 did so by 21% and 13%. In 70 random cases, two searches that were at least as thorough as this one differed by over 0.05 eV in five (by up to 1.2 eV, or about 50%), and in a sixth only one of them found a minimum with the molecule whole. So a lower structure is missed in a few per cent or more. In 25 cases, 1.3 to 2 times the area moved the energy by 0.02 eV on average (1%), and 0.19 at most. On ten metallic faces two more held layers moved CO's and O's energies by 0.06 eV on average (2%), and by 0.13 at most.", "outcome": "No start stayed whole when DFT relaxed it, even one that began with no bond to the surface, so there is no value for the whole adsorbate. The rest is for the lowest product of those starts or of the same at other sites, which needn't be the lowest that there is.", "energy_of_that_product_eV": {"r²SCAN+rVV10": -7.53, "rev-vdW-DF2": -6.79, "vdW-DF2": -6.9}, "agreement": "The 3 functionals agree on the sign. They span 0.74 eV, or 10% of r²SCAN+rVV10's value.", "in_r²SCAN+rVV10": {"geometry": {"about": "A bond here is a distance within 0.4 Å of the sum of two covalent radii, or 0.3 Å with H.", "binding": "It is split into Xe (bonded to the surface's Mo) and 2 × F (bonded to the surface's Mo). Within the adsorbate 2 Xe–F bonds opened.", "bonds_to_the_surface": {"adsorbate F (which had bonds to 1 Xe) to surface Mo": {"ang": [2.13, 2.14, 2.28, 2.29, 2.3, 2.33], "bond_index_ICOBI": [0.26, 0.25, 0.18, 0.17, 0.17, 0.16]}, "adsorbate Xe (which had bonds to 2 F) to surface Mo": {"ang": [3.21], "bond_index_ICOBI": [0.13]}}, "height_of_its_lowest_F_over_the_outermost_Mo_ang": 1.47, "largest_move_in_the_slab_but_for_H_ang": {"Mo": 0.11}, "shortest_distance_to_its_periodic_images_ang": 5.5}, "rVV10's_term_within_the_whole_eV": -0.33, "bader_charges_e": {"net_on_the_adsorbate's_atoms": -1.49, "at_its_closest_bonds_before_and_after": {"adsorbate F (which had bonds to 1 Xe)": [-0.6, -0.76], "adsorbate Xe (which had bonds to 2 F)": [1.21, 0.03], "surface Mo": [-0.07, 0.19]}}, "dipole_of_the_free_adsorbate_debye": 0.0, "work_function_clean_and_covered_eV": [4.74, 4.32], "d_band_centre_of_the_clean_site_from_the_fermi_level_eV": {"Mo": -0.22}, "other_relaxed_structures": [{"binding": "It is split into Xe (bonded to the surface's Mo) and 2 × F (bonded to the surface's Mo). Within the adsorbate 2 Xe–F bonds opened.", "energy_from_the_same_zero_eV": -7.45}], "structure": {"about": "In Å, from the slab's nearest atom, with z along the outward normal.", "cell_ang": [[10.891, 0.0, 0.0], [-3.63, 10.268, 0.0], [0.0, 0.0, 28.0]], "adsorbate": ["Xe -1.80 -2.39 3.20", "F -1.26 0.89 1.47", "F 0.54 -4.20 1.45"], "nearest_atoms_of_the_slab": ["Mo 0.00 0.00 0.00", "Mo 1.81 -5.14 0.01", "Mo -2.84 0.13 0.01", "Mo 0.80 -2.44 0.00", "Mo -1.02 -5.05 0.00", "Mo -1.04 2.69 0.02", "Mo -1.99 -2.46 0.00", "Mo -3.79 2.67 -0.04", "Mo -0.08 -3.77 -2.14", "Mo -1.90 1.36 -2.14", "Mo 3.56 -2.47 -0.04", "Mo 1.75 2.66 -0.04"]}}, "as_the_other_functionals_relaxed_it": {"rev-vdW-DF2": {"lattice_longer_by_percent": 0.1, "bond_from_its_F_to_Mo_ang": 2.14}, "vdW-DF2": {"lattice_longer_by_percent": 2.7, "binding": "It is split into Xe (with no bond to the surface) and 2 × F (bonded to the surface's Mo). Within the adsorbate 2 Xe–F bonds opened.", "bond_from_its_F_to_Mo_ang": 2.18}}, "orbital_levels_from_the_vacuum_eV": {"about": "An empty level within 1.2 eV of the vacuum is left out.", "r²SCAN+rVV10": {"free_adsorbate": {"highest_filled": -8.55, "lowest_empty": -3.85}}}, "runs_below": "They are those on the slab with its adsorbate, and any that ran out of memory. The references' had like inputs, and are left out with their warnings. The first steps were stopped after six on purpose, which the DFT code can call a failure.", "run_times": ["relaxations with a learned potential, and not DFT (67 atoms): 27 s on one shared H100.", "search for poses with the learned potential PET-MAD-S 1.6.0 and D3 (67 atoms): 944 s on 16 vCPUs (AMD EPYC).", "r²SCAN+rVV10 first steps from several poses in the DFT code, 2 runs (67 atoms): 816 to 1,367 s each on 8 vCPUs (AMD EPYC).", "r²SCAN+rVV10 relaxation, 4 runs (67 atoms): 555 to 1,128 s each on 8 vCPUs (AMD EPYC, Intel Xeon).", "run in the DFT code that needed more memory, 2 runs: 310 to 515 s each on 8 vCPUs (AMD EPYC).", "r²SCAN+rVV10 single point (67 atoms): 431 s on 16 vCPUs (AMD EPYC).", "r²SCAN+rVV10 single point (67 atoms): 295 s on 8 vCPUs (AMD EPYC).", "rev-vdW-DF2 relaxation (67 atoms): 280 s on 8 vCPUs (AMD EPYC).", "rev-vdW-DF2 single point (67 atoms): 80 s on 8 vCPUs (AMD EPYC).", "vdW-DF2 relaxation (67 atoms): 609 s on 8 vCPUs (AMD EPYC).", "vdW-DF2 single point (67 atoms): 69 s on 16 vCPUs (AMD EPYC)."]}